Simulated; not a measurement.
{"formula": "C26H34N2O4", "space_group": "P1", "property": "refractive index and optical absorption", "method": {"name": "r²SCAN+rVV10 by independent particles, moved to HSE06's gap, without excitons, local fields, phonons or spin–orbit coupling", "program": "dft", "known_error": "In our tests on three crystals of molecules or rare-gas atoms the refractive index was 6 to 9% too high, partly because their relaxed cells are denser than the measured ones."}, "notes": ["Local fields, which are strong in a molecule or a molecular ion, would lower the index most along its bonds, and can halve the birefringence, though they hardly changed a carbonate's.", "The onsets rest on HSE06's gap, which is too narrow in such crystals, and leave out excitons, which lower a real edge and so take back much of that error, or reverse it. In our two tests, that gap lay 0.3 and 0.4 eV above the measured edge of absorption.", "Coordinates of k are in the reciprocal axes of the conventional cell.", "The remaining notes are on the crystal's structure and ground state.", "In a crystal of molecules, the gap in r²SCAN+rVV10 was typically 35 to 45% narrower than by G₀W₀ in our tests."], "values": {"refractive_index_at_long_wavelengths": 1.67, "electronic_permittivity": 2.79, "refractive_index_at_589_nm": 1.7, "refractive_index_at_589_nm_by_polarisation": {"at 31° from b": 1.58, "at 36° from c": 1.73, "at 24° from a": 1.78}, "birefringence_at_long_wavelengths": 0.172, "birefringence_at_589_nm": 0.193, "abbe_number": 35, "onset_of_direct_absorption_at_1_per_μm_eV": 5.64, "onset_above_band_gap_eV": 0.01, "onset_of_direct_absorption_at_10_per_μm_eV": 5.69, "direct_absorption_at_589_nm_per_μm": 0, "efficiency_of_an_ideal_solar_cell_0.5_μm_thick_by_direct_absorption_percent": 0.0}, "structure": {"cell": {"a": 6.178, "b": 8.013, "c": 11.73, "alpha": 98.43, "beta": 94.82, "gamma": 96.66}, "sites": [["C", "1a", 0, 0, 0], ["C", "1a", -0.0009, 0.5571, 0.0017], ["C", "1a", 0.0786, 0.0418, 0.1164], ["C", "1a", 0.0977, 0.2776, 0.7997], ["C", "1a", 0.1145, 0.6983, 0.5633], ["C", "1a", 0.1543, 0.4689, 0.811], ["C", "1a", 0.1841, 0.7747, 0.6871], ["C", "1a", 0.192, 0.5383, 0.3836], ["C", "1a", 0.2051, 0.5579, 0.939], ["C", "1a", 0.2564, 0.6098, 0.4986], ["C", "1a", 0.3882, 0.4865, 0.0047], ["C", "1a", 0.4112, 0.0338, 0.4248], ["C", "1a", 0.4966, 0.6112, 0.1103], ["C", "1a", 0.4882, 0.0772, 0.5539], ["C", "1a", 0.6625, 0.1078, 0.0421], ["C", "1a", 0.6687, 0.2295, 0.5823], ["C", "1a", 0.6979, 0.9808, 0.8381], ["C", "1a", 0.7155, 0.2943, 0.7154], ["C", "1a", 0.7412, 0.1497, 0.1588], ["C", "1a", 0.7707, 0.4856, 0.7311], ["C", "1a", 0.7907, 0.0321, 0.9621], ["C", "1a", 0.8431, 0.6427, 0.3972], ["C", "1a", 0.8786, 0.199, 0.5277], ["C", "1a", 0.9073, 0.714, 0.512], ["C", "1a", 0.9494, 0.1166, 0.196], ["C", "1a", 0.9855, 0.5545, 0.3329], ["H", "1a", 0.0365, 0.6277, 0.0893], ["H", "1a", 0.0995, 0.9428, 0.9373], ["H", "1a", 0.1892, 0.9128, 0.7027], ["H", "1a", 0.2404, 0.0148, 0.1457], ["H", "1a", 0.2657, 0.69, 0.9325], ["H", "1a", 0.3021, 0.4683, 0.3337], ["H", "1a", 0.3035, 0.4881, 0.7677], ["H", "1a", 0.2665, 0.9382, 0.4087], ["H", "1a", 0.3446, 0.7412, 0.7145], ["H", "1a", 0.3213, 0.367, 0.031], ["H", "1a", 0.3681, 0.1475, 0.391], ["H", "1a", 0.3494, 0.1083, 0.6015], ["H", "1a", 0.379, 0.6465, 0.1713], ["H", "1a", 0.4161, 0.5961, 0.5396], ["H", "1a", 0.5123, 0.454, 0.9469], ["H", "1a", 0.5009, 0.1341, 0.0118], ["H", "1a", 0.5374, 0.9839, 0.3746], ["H", "1a", 0.5746, 0.7283, 0.0854], ["H", "1a", 0.5447, 0.9663, 0.5856], ["H", "1a", 0.5396, 0.027, 0.824], ["H", "1a", 0.5645, 0.2697, 0.7562], ["H", "1a", 0.6234, 0.555, 0.1564], ["H", "1a", 0.6024, 0.3347, 0.5469], ["H", "1a", 0.6407, 0.2091, 0.2205], ["H", "1a", 0.6782, 0.8429, 0.812], ["H", "1a", 0.6822, 0.6564, 0.3578], ["H", "1a", 0.7969, 0.7808, 0.5635], ["H", "1a", 0.8455, 0.1748, 0.4337], ["H", "1a", 0.8741, 0.6189, 0.9587], ["H", "1a", 0.9447, 0.0887, 0.5548], ["H", "1a", 0.9355, 0.4971, 0.2437], ["H", "1a", 0.9294, 0.427, 0.0078], ["H", "1a", 1.0038, 0.31, 0.5497], ["H", "1a", 1.0123, 0.1494, 0.2865], ["O", "1a", 0.0271, 0.7241, 0.7647], ["O", "1a", 0.2423, 0.19, 0.8197], ["O", "1a", 0.625, 0.5735, 0.7137], ["O", "1a", 0.8416, 0.0366, 0.7559], ["N", "1a", 0.8841, 0.2137, 0.7725], ["N", "1a", 0.9848, 0.5475, 0.7523]], "relaxed_in": "r²SCAN+rVV10", "starting_structure": "a measured one from the Crystallography Open Database"}, "ground_state": {"method": "r²SCAN+rVV10", "program": "dft", "energy_above_hull_meV_per_atom": 193, "magnetic_order": "none"}, "notes_on_the_results": {"notes": ["Every transition is moved up by 0.94 eV, which makes the least direct gap 5.64 eV, as in HSE06. That is also its band gap, to within 0.02 eV.", "The transition across r²SCAN+rVV10's least direct gap, at the zone-boundary point k = (0, 0.5, 0), is weak: its Kane energy 2|p|²/m is 0.03 eV, as a mean over polarisations. The first transition at that point whose mean Kane energy is 1 eV or more lies 0.26 eV higher. But absorption is strong just above that gap, so the transition across the least direct gap doesn't describe the edge.", "Some polarisation reaches 1 per μm at 5.64 eV, and at 5.75 eV all of them do, a spread of 0.11 eV. The first polarisation lies at 27° from c and the last at 30° from b, 88° apart.", "Up to 13 eV, the mean ε₂, smoothed by 0.1 eV, has peaks of 6.1 at 6.1 eV and 1.0 at 8.6 eV."]}, "run_times": {"this_property": ["HSE06 single point with band energies (66 atoms, 12 k-points, bands at 10 k-points): 2.1 min on 16 vCPUs (Intel Xeon).", "r²SCAN+rVV10 single point with independent-particle optics (66 atoms, 36 k-points, 18-point k-mesh for the optics, 233 bands, k·p interpolation between the k-points): 1.9 min on 16 vCPUs (Intel Xeon).", "r²SCAN+rVV10 single point with independent-particle optics (66 atoms, 36 k-points, 1 k-point for the optics, 102 empty bands): 74 s on 16 vCPUs (Intel Xeon).", "Together these used 83 vCPU-minutes."]}}